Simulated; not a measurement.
{"formula": "CdZnTe2", "space_group": "P3m1", "property": "second-order optical susceptibility", "method": {"name": "r²SCAN perturbation theory to third order, for the electrons at low frequency with the ions held, on the structure from r²SCAN+rVV10", "program": "The DFT code, with our own scripts for the figures over directions", "known_error": "In our tests on CdTe, ZnGeP₂, GaAs and ZnO, whose gaps in r²SCAN are under 1.5 eV, the largest entries were 1.2, 1.2, 1.35 and 3.2 times those measured with infrared light (ZnO's by Zu et al., arXiv:2304.14532), and a smaller entry was far rougher."}, "notes": ["The response has local fields but no excitons, and keeps r²SCAN's own gap, which is about 1.3 eV on its k-mesh, though a mesh can miss the band edges.", "d is half of χ⁽²⁾, in Voigt's notation with x along a and z along c. Symmetry, and Kleinman's at low frequency, gives the entries that aren't listed, and all change sign in the inverted crystal.", "A powder's d is Kurtz and Perry's root mean square over orientations, which ignores phase matching. The largest d is a size, without its sign.", "Miller's ratio is the powder's d over the cube of the mean linear susceptibility.", "The values leave out spin–orbit coupling.", "The remaining notes are on the crystal's structure and ground state.", "The gap in r²SCAN+rVV10 is typically 20 to 30% too narrow, by our tests.", "With spin–orbit coupling a gap in r²SCAN+rVV10 is usually too narrow, so it needn't be nearer the real one than the gap without."], "structure": {"cell": {"a": 4.434, "c": 7.355}, "sites": [["Cd", "1a", 0, 0, 0], ["Zn", "1b", "1/3", "2/3", 0.4924], ["Te", "1a", 0, 0, 0.3819], ["Te", "1b", "1/3", "2/3", 0.8508]], "relaxed_in": "r²SCAN+rVV10", "starting_structure": "a calculated one from the Alexandria database"}, "values": {"powder_d_pm_per_V": 34.1, "largest_d_with_pump_and_harmonic_polarised_alike_pm_per_V": 78.2, "light_polarised_for_that_d": "along c", "d_pm_per_V": {"d33": 78.2, "d31": -22.6, "d22": -3.62}, "refractive_indices_for_light_polarised": {"across c": 2.728, "along c": 2.774}, "miller_ratio_pm_per_V": 0.123}, "ground_state": {"method": "r²SCAN+rVV10", "program": "dft", "energy_above_hull_meV_per_atom": 25, "magnetic_order": "none"}, "notes_on_the_results": {"notes": ["The remaining notes are on the crystal's structure and ground state.", "Another structure of this formula, one from the Materials Project in space group I-42d, lies 22 meV per atom below the crystal."]}, "run_times": {"this_property": ["r²SCAN DFPT Raman tensors and χ⁽²⁾ with their ground state (4 atoms, 75 k-points, 1,764-point k-mesh for the density and further k-points of its own for the field's response): 6.0 min on 16 vCPUs (AMD EPYC)."]}}